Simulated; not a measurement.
{"formula": "Ta5Ga2Sn", "space_group": "I4/mcm", "property": "orbital make-up of the electronic states", "method": {"name": "r²SCAN, with Löwdin's projections of the states", "program": "our DFT code", "known_error": "In our tests on 61 crystals, our DFT code and VASP agreed within 0.05 eV on a centre and 1 point on a share nine times in ten, but another choice of orbitals often changes a share by 10 to 60% of itself, and typically moves a centre by 0.1 eV, or by 0.3 for an early metal's d and 0.7 for a metal's p."}, "notes": ["Our DFT code projects the states on free atoms' orbitals, made orthogonal by Löwdin's method, and our own script averages over energy, so counts and shares are approximate.", "A shell's centre is the mean energy of the middle 80% of its filled states, over all its element's atoms, and its marks are the means around their 10% and 90% points. Its count includes its share of the bonds, so a formally empty shell has one too.", "Energies are from the Fermi level, and states are counted down to −17 eV. A shell may have gaps between its marks, so its centre is a mean and needn't be a level. Weight in a distant band can pull a mark far out, and the centre too.", "Densities of states are of both spins, and are converged to about 5%, except beside narrow peaks and in dips. Those at the Fermi level are averaged over about 0.1 eV, so beside a steep edge they take in its tail.", "The rest of the states lies in shells that aren't named, such as most elements' outer s, or in no orbital, as between the atoms. Most metals' empty p shells aren't projected on, so their neighbours' counts and shares take in part of that weight.", "These states are calculated without spin–orbit coupling, which would split Sn 5p and Ta 5d.", "The remaining notes are on the crystal's structure and ground state.", "r²SCAN puts grey tin, the reference for Sn, about 0.1 eV per atom too far below white tin, the metal (against the real difference in Mehl et al., arXiv:2010.07168). So a metal's formation energy can be about 0.1 eV too high for each Sn atom, as our fit to measured intermetallics also finds, with a wide scatter. That changes its energy above the hull only where elemental Sn is a competing phase."], "structure": {"cell": {"a": 6.778, "c": 12.122}, "sites": [["Ta", "4c", 0, 0, 0], ["Ta", "16l", 0.1614, 0.6614, 0.1492], ["Ga", "8h", 0.3665, 0.8665, 0], ["Sn", "4a", 0, 0, 0.25]], "relaxed_in": "r²SCAN", "starting_structure": "a calculated one from the Alexandria database"}, "values": {"filled_shells": {"Ta 5d": {"electrons_per_atom": 4.1, "centre_eV": -1.97, "lower_mark_eV": -5.4, "upper_mark_eV": -0.5}, "Ga 4s": {"electrons_per_atom": 1.0, "centre_eV": -7.25, "lower_mark_eV": -9.5, "upper_mark_eV": -3.3}, "Ga 4p": {"electrons_per_atom": 2.4, "centre_eV": -3.15, "lower_mark_eV": -7.1, "upper_mark_eV": -1.1}, "Sn 5s": {"electrons_per_atom": 1.2, "centre_eV": -8.64, "lower_mark_eV": -9.9, "upper_mark_eV": -5.1}, "Sn 5p": {"electrons_per_atom": 2.9, "centre_eV": -3.53, "lower_mark_eV": -5.7, "upper_mark_eV": -1.7}}, "states_at_the_fermi_level_per_eV_per_atom": 0.44, "mean_states_per_eV_per_atom_in_ranges_from_the_fermi_level": {"−1.5 to 0 eV": 0.91, "−0.3 to 0 eV": 0.59, "0 to 0.3 eV": 0.28, "0 to 1.5 eV": 0.33}, "shares_at_the_fermi_level_percent": {"Ta 5d": 85, "Ga 4p": 7, "Sn 5p": 2, "Ga 4s": 1, "the rest": 5}, "states_at_the_fermi_level_per_eV_per_atom_of_its_element": {"Ta 5d": 0.59, "Ga 4s": 0.01, "Ga 4p": 0.12, "Sn 5s": 0.011, "Sn 5p": 0.077}}, "ground_state": {"method": "r²SCAN", "program": "our DFT code", "energy_above_hull_meV_per_atom": 12, "magnetic_order": "none"}, "notes_on_the_results": {"notes": ["Within 1.5 eV of the Fermi level the density of states, per eV and atom and averaged over about 0.1 eV, is highest (1.36) at −1.25 eV. It stays above half of that from −1.83 to −0.48 eV, which reaches beyond those 1.5 eV. Within 1.5 eV of the Fermi level it is lowest (0.14) at +0.50 eV."]}, "run_times": {"this_property": ["Our DFT code, r²SCAN single point with density of states (16 atoms, 6×6×6 k-mesh, 11×11×11 k-mesh for the density of states): 35 s on 16 vCPUs (AMD EPYC)."]}}